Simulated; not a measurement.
{"formula": "Cs2VBr4Cl2", "space_group": "Fmmm", "property": "electric field gradients and quadrupole couplings", "method": {"name": "r²SCAN+U+rVV10 (U = 1 eV on V)", "program": "dft", "known_error": "In our tests on 74 crystals, none a known magnet or with a U, 83 quadrupole couplings lay typically 10% from the measured ones, but small ones can be far off, and in four salts with nearly degenerate d orbitals Fe's Mössbauer splittings were mostly 1.6 to 3 times too large."}, "notes": ["The gradients are for atoms at rest. Vzz is the tensor's principal value of largest size. A coupling is the size of eQVzz/h, for the isotope's tabulated quadrupole moment Q (Stone, IAEA, INDC(NDS)-0833, 2021). A site's number counts its element's sites in the structure's order.", "The gradients are those of the magnetic state, whose order, uneven filling of the orbitals or slight distortion can give a site a gradient or an asymmetry that the structure's symmetry forbids. Where it makes a site's atoms differ, the largest is given. An NQR line leaves out the hyperfine field of that order, which would split it.", "The remaining notes are on the crystal's structure and ground state.", "In our tests on five chlorides and bromides, the gap in r²SCAN with a U was up to 1.5 eV too narrow.", "r²SCAN+U+rVV10 can choose the wrong magnetic order, or give one to a crystal that really has none.", "A U can give moments to a compound with one d electron that really has none, as it does the metal SrVO₃, and VO₂, whose ions really pair.", "With a U, an order of the d orbitals can distort a crystal far more than it really does."], "caution": "The crystal's structure or ground state is in some doubt; see the notes after the results.", "structure": {"cell": {"a": 10.392, "b": 10.421, "c": 10.525}, "sites": [["Cs", "8f", 0.25, 0.25, 0.25], ["V", "4a", 0, 0, 0], ["Br", "8g", 0.24, 0, 0], ["Br", "8i", 0, 0, 0.2386], ["Cl", "8h", 0, 0.2209, 0]], "relaxed_in": "r²SCAN+U+rVV10 (U = 1 eV on V)", "starting_structure": "a calculated one from the Alexandria database"}, "values": {"sites": {"Cs": {"Vzz_1e21_V_per_m2": -2.05, "asymmetry": 0.41, "isotope": "133Cs", "quadrupole_coupling_size_MHz": 0.17, "highest_NQR_line_MHz": 0.036}, "V": {"Vzz_1e21_V_per_m2": 8.68, "asymmetry": 0.17, "isotope": "51V", "quadrupole_coupling_size_MHz": 10.9, "highest_NQR_line_MHz": 2.33}, "Br1": {"Vzz_1e21_V_per_m2": 25.7, "asymmetry": 0.16, "isotope": "79Br", "quadrupole_coupling_size_MHz": 192, "highest_NQR_line_MHz": 96.3}, "Br2": {"Vzz_1e21_V_per_m2": 25.7, "asymmetry": 0.31, "isotope": "79Br", "quadrupole_coupling_size_MHz": 192, "highest_NQR_line_MHz": 97.4}, "Cl": {"Vzz_1e21_V_per_m2": 10.5, "asymmetry": 0.17, "Vzz_axis": "along b (towards a neighbouring V)", "isotope": "35Cl", "quadrupole_coupling_size_MHz": 20.8, "highest_NQR_line_MHz": 10.4}}}, "ground_state": {"method": "r²SCAN+U+rVV10", "program": "dft", "energy_above_hull_meV_per_atom": 11, "magnetic_order": "ferromagnetic", "kind_of_order_is_decided_in_this_method": false}, "notes_on_the_results": {"notes": ["By Löwdin's projections, Cl's p orbital along the axis of Vzz holds 1.69 electrons, and the two across it 1.84 each on average. These counts move charge from anions to cations, so they compare only between sites with like neighbours, and to about 0.03 electron. In our tests an imbalance of under 0.2 electron followed the gradient poorly.", "The remaining notes are on the crystal's structure and ground state.", "The crystal's structure is within 0.1 Å of space group I4/mmm.", "The crystal's relaxation began in space group I4/mmm with 9 atoms in the primitive cell, and didn't keep that symmetry.", "The magnetic order is undecided, since the lowest states are too close to rank with confidence. The spins lie 7.4 Å or more apart and hardly couple, so they would be paramagnetic at all but the lowest temperatures.", "The gap depends on the order: in r²SCAN+U+rVV10 and on the same k-points, another state, with opposed spins and no net moment, has a gap that is 0.13 eV wider.", "The electrons with a U may settle in several states, and this is the lowest that a search found in this cell."]}, "run_times": {"this_property": ["r²SCAN+U+rVV10 single point with electric field gradients (9 atoms, 128 k-points, spin-polarised): 18 s on 16 vCPUs (AMD EPYC).", "r²SCAN+U+rVV10 single point (9 atoms, 128 k-points, spin-polarised): 40 s on 16 vCPUs (Intel Xeon).", "Together these used 15 vCPU-minutes."]}}